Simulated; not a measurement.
{"formula": "KSr4(BO3)3", "space_group": "Ama2", "property": "elastic stiffness", "method": {"name": "r²SCAN, from the stresses under strains of about 1% with the atoms relaxed, at 0 K", "program": "dft", "known_error": "In our tests of r²SCAN on semiconductors and insulators without moments, the bulk modulus was typically 6% from the measured one (167 crystals), and the shear modulus 4%, mostly too high (57)."}, "notes": ["The constants are the independent ones, in Voigt's notation, with x along a and y in the plane of a and b.", "The first three moduli are a polycrystal's, as Hill's means of Reuss's and Voigt's bounds, and they give the sound speeds and the Debye temperature. The hydrostatic bulk modulus is a single crystal's, in the limit of zero pressure. The minimum conductivity is Cahill's estimate of what vibrations alone would carry in the same solid fully disordered, at high temperature, and isn't the crystal's.", "An elastically stable crystal can still have unstable vibrations.", "The remaining notes are on the crystal's structure and ground state.", "The gap in r²SCAN is typically 20 to 30% too narrow, by our tests."], "structure": {"cell": {"a": 11.033, "b": 11.971, "c": 6.89}, "sites": [["K", "4b", 0.25, 0.0832, 0.0024], ["Sr", "4a", 0, 0, 0.4566], ["Sr", "4b", 0.25, 0.3544, 0.2362], ["Sr", "8c", 0.0298, 0.2851, 0.6031], ["B", "4a", 0, 0, 0.8867], ["B", "4b", 0.25, 0.1246, 0.43], ["B", "4b", 0.25, 0.3296, 0.8153], ["O", "4a", 0, 0, 0.0858], ["O", "4b", 0.25, 0.0454, 0.5723], ["O", "4b", 0.25, 0.3541, 0.6206], ["O", "8c", 0.0257, 0.4022, 0.2865], ["O", "8c", 0.1419, 0.1659, 0.3501], ["O", "8c", 0.1419, 0.3132, 0.916]], "relaxed_in": "r²SCAN", "starting_structure": "a measured one from the Crystallography Open Database"}, "values": {"bulk_modulus_GPa": 84.4, "shear_modulus_GPa": 44.1, "young_modulus_GPa": 113, "poisson_ratio": 0.28, "elastically_stable": true, "elastic_constants_GPa": {"C11": 166, "C12": 51.1, "C13": 51.4, "C22": 124, "C23": 54.4, "C33": 162, "C44": 47.7, "C55": 40.0, "C66": 37.2}, "density_g_per_cm3": 4.13, "hydrostatic_bulk_modulus_GPa": 83.7, "bulk_modulus_bounds_GPa": [83.7, 85.1], "shear_modulus_bounds_GPa": [43.5, 44.6], "universal_anisotropy_index": 0.15, "bulk_over_shear_modulus": 1.91, "young_moduli_along_x_y_z_GPa": [139, 97.7, 132], "linear_compressibilities_along_x_y_z_per_TPa": [3.38, 5.22, 3.34], "longitudinal_sound_speed_km_per_s": 5.89, "transverse_sound_speed_km_per_s": 3.27, "mean_sound_speed_km_per_s": 3.64, "debye_temperature_K": 456, "minimum_lattice_thermal_conductivity_W_per_m_K": 1.2}, "measured": ["Measured: density 4.143 g/cm³ (powder, X-ray density, X-ray diffraction)."], "ground_state": {"method": "r²SCAN", "program": "dft", "energy_above_hull_meV_per_atom": 0, "magnetic_order": "none"}, "run_times": {"this_property": ["r²SCAN relaxation in a fixed cell for the elastic constants, 7 runs (34 atoms, 48 k-points): from 40 s (3 steps) to 6.0 min (5 steps) on 4 vCPUs, summing to 20 min."]}}